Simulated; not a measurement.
{"formula": "Pu2Au3Al4Si2", "space_group": "Cmmm", "property": "Bader charges", "method": {"name": "r²SCAN, with Bader's analysis of the density", "program": "our DFT code", "known_error": "In our tests on over 100 crystals, our DFT code's and VASP's mean charges of an element differed by 0.01 e in the median, and by about 0.3 e at most, in perchlorates, where our DFT code's match a calculation with all the electrons."}, "notes": ["Sites are numbered by element in the order of the structure's list, and are given only where an element's atoms differ by 0.05 e or more.", "A Bader charge is not an oxidation state: in a salt it's usually smaller, and in an alloy it also counts how the atoms share the space.", "Our own script averages the atoms' charges, and gives any maximum of the density on a bond between two like atoms of a non-metal or metalloid to those atoms.", "Electrons between the atoms, as in an electride, count as an atom's unless the density has a maximum there.", "The values leave out spin–orbit coupling.", "The remaining notes are on the crystal's structure and ground state.", "A partly filled 5f shell has several states in r²SCAN, and a calculation can end in one that is up to 0.1 eV per atom above the lowest, with another gap and another ranking of the magnetic orders. In our tests, r²SCAN's volumes for metals with moments on plutonium ran from 6% too small to 10% too large.", "The ground state's moments on plutonium are the spins alone, without the orbital moments that spin–orbit coupling brings. The real moments on plutonium, and their order, may be quite different, and in many such metals they vanish.", "DFT can miss strong correlation in the 5f bands of plutonium, so the real states at the Fermi level may be quite different.", "r²SCAN can give a metal moments that are too large, or that the real one lacks, and can choose the wrong order."], "caution": "The crystal's structure or ground state is in some doubt; see the notes after the results.", "values": {"mean_charges_e": {"Pu": 1.42, "Au": -3.04, "Al": 1.83, "Si": -0.51}, "charges_of_unlike_sites_e": {"Au1": -3.69, "Au2": -2.71}, "mean_basin_volumes_Å3": {"Pu": 21.6, "Au": 33.5, "Al": 7.8, "Si": 19.0}}, "structure": {"cell": {"a": 4.19, "b": 24.023, "c": 4.232}, "sites": [["Pu", "4i", 0, 0.1806, 0], ["Au", "2a", 0, 0, 0], ["Au", "4j", 0, 0.3761, 0.5], ["Al", "4i", 0, 0.4366, 0], ["Al", "4j", 0, 0.0624, 0.5], ["Si", "4j", 0, 0.2747, 0.5]], "relaxed_in": "r²SCAN", "starting_structure": "a guess, made by putting other elements into another crystal's structure, and relaxing or resizing it with learned potentials"}, "ground_state": {"method": "r²SCAN", "program": "our DFT code", "energy_above_hull_meV_per_atom": 0, "magnetic_order": "antiferromagnetic"}, "notes_on_the_results": {"notes": ["The remaining notes are on the crystal's structure and ground state.", "In its magnetic order, a distortion shifts atoms by up to 0.02 Å, which is averaged out in the structure that is given."]}, "run_times": {"this_property": ["Our DFT code, r²SCAN single point with Bader charges (22 atoms, 210 k-points, spin-polarised): 2.0 min on 16 vCPUs (Intel Xeon)."]}}